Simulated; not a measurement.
{"material": "amorphous SiO₂/largely crystalline HfO₂ with an oxide layer of 50% Ba and 50% In, at 3.6×10¹⁴ cations/cm²", "family": "thinner and thicker dipole layers between amorphous silica and largely crystalline hafnia", "design": {"dopant": "Ba", "codopant": "In", "share": 50, "cations": 4}, "added_cations_1e14_per_cm2": {"Ba": 1.81, "In": 1.81}, "method": "Learned potentials made this structure. NEP89 quenched the two films, and PET-MAD relaxed them, and then, with every mass set to 25 u, melted the middle of the stack at 5000 K, held it at 3200 K for 4.5 ps, cooled it to 1400 K in 9 ps and then to 100 K, and relaxed it. r²SCAN at 500 eV (PAW, Γ point, dipole correction) then relaxed it for up to 12 steps, towards 0.12 eV/Å. Atoms tagged 0 stayed where the potentials put them, and those tagged 2 moved as one body. The undoped stacks' and crystalline oxides' values were calculated beforehand in the DFT code, with the same PAW files. A threshold shift is the vacuum step of a blank, which is the same stack with a layer of HfO₂, less this stack's. The blank's layer has as many cations as this one. What HSE06 adds to the blank is taken from a blank with eight. No cell was tested for whether bonds still join the silica to the hafnia.", "check_against_measurements": "At this dose the method failed its check. With La, Al and Y, mean shifts from the blank were 0.165 V off, where predicting no shift gives 0.166, though the three came out in the measured order. From the stack with no layer, which wasn't the check's zero, they were 0.05 V off. The measured values were interpolated or scaled from other doses, and the other elements and quantities are unchecked at this one. No measured shift was compared for Ba. No measured shift was compared for In.", "limits": "There is no silicon channel, gate metal or fixed charge, and the layer was put at the interface by hand. The potentials have no explicit long-range electrostatics. PET-MAD's energies favour large dipoles more than r²SCAN's do, so it probably exaggerates differences between layers. The slab's free faces can set its gap. The melt's height is fixed by an assumed volume for each oxide, which the added thickness mostly repeats.", "note": "This is one small glass. Its step scatters from glass to glass by 0.6 to 1.2 V, depending on the layer, so only the mean of many is a prediction. A state's shares are as the DFT code divides it among the atoms, and another division would give other shares.", "zero_of_the_shifts": "The blank only adds HfO₂ to HfO₂, which should shift nothing, yet its vacuum step lies 0.21 ± 0.05 V from that of the stack with no layer, for an unknown cause. So the zero of these shifts is unsure by about that much, and those from the blank were mostly more negative than the measured ones.", "threshold_shift_of_all_cells_V": {"mean": -0.468, "standard_error": 0.082, "cells": 128, "mean_from_the_stack_with_no_layer": -0.255}, "r2SCAN": {"vacuum_step_hafnia_less_silica_eV": -1.362, "slab_gap_eV": 3.796, "highest_filled_state_shares": {"Si": 0.0, "O": 0.96, "Hf": 0.04, "Ba": 0.0, "In": 0.0}, "lowest_empty_state_shares": {"Si": 0.01, "O": 0.51, "Hf": 0.2, "Ba": 0.0, "In": 0.29}, "threshold_shift_V": 0.21, "largest_force_left_eV_per_angstrom": 0.115, "dopants": {"Ba": {"effective_coordination_number": 3.31, "oxygen_bond_angstrom": 2.596, "share_of_its_oxygens_on_Si": 0.75, "share_of_its_oxygens_on_Hf": 0.5}, "In": {"effective_coordination_number": 4.78, "oxygen_bond_angstrom": 2.156, "share_of_its_oxygens_on_Si": 0.3, "share_of_its_oxygens_on_Hf": 0.7}}, "Si_O_Si_bridges": 41, "oxygens_on_one_Si": 14, "O_O_bonds": 0}, "structure_from_the_learned_potentials": {"cell_angstrom": [10.5, 10.5, 28.0], "elements": "Si O O O O Si O Si O O O O O O O O Si O O O O Si Si O Si Si Si Si O O O O O O O O O Si O O O Si Si O O O Si O Si Si Si Si O O Si O O O O O O O Si Si O O Si Si O Si O O Hf O O O Hf O O Hf O Hf Hf Hf O O O Hf Hf Hf O O O O O O O O O O O Hf O Hf Hf O O O Hf Hf O Hf O Hf O O O O O Hf Hf O O O O O Hf O O O O Hf Hf O Hf O O O O O O O Hf Hf O Ba In O Ba O In O O", "tags": "111110011001101000000000011101110111111111001001100110110110101100000001212111111121211212121212122122221121111111212222212221112212211122221222111111111", "positions_angstrom": [[1.751, 9.78, 11.459], [5.941, 4.418, 11.551], [7.744, 10.418, 13.098], [2.808, 8.602, 11.97], [4.178, 0.201, 10.408], [8.188, 0.898, 6.842], [1.486, 5.811, 5.193], [3.844, 0.979, 11.794], [10.275, 6.799, 11.145], [5.612, 6.841, 7.19], [10.018, 4.666, 8.452], [8.113, 3.326, 9.994], [9.355, 5.983, 15.139], [2.063, 1.444, 7.813], [8.744, 8.93, 10.457], [3.98, 1.221, 5.864], [5.26, 0.381, 6.435], [0.76, 6.857, 7.508], [5.217, 0.581, 8.036], [10.128, 4.132, 5.946], [8.543, 2.496, 7.169], [6.962, 6.324, 7.988], [1.515, 7.2, 6.102], [6.756, 0.891, 6.03], [4.861, 9.972, 9.144], [9.97, 5.306, 11.737], [9.578, 2.642, 10.433], [8.16, 1.434, 12.769], [9.312, 0.175, 5.868], [2.267, 0.698, 12.097], [8.327, 5.257, 11.724], [1.411, 6.281, 15.293], [3.102, 7.544, 6.316], [0.302, 9.32, 11.961], [5.386, 3.223, 14.0], [4.648, 0.489, 13.101], [6.263, 9.397, 9.747], [0.26, 5.261, 14.786], [1.591, 10.183, 9.884], [10.411, 1.765, 9.332], [6.696, 5.553, 9.426], [5.588, 3.057, 12.421], [1.259, 4.335, 5.906], [4.125, 8.691, 8.451], [1.728, 5.675, 9.692], [7.865, 5.227, 7.123], [2.407, 1.551, 6.183], [8.984, 7.922, 13.075], [9.631, 8.248, 11.643], [0.943, 5.465, 8.329], [9.067, 4.085, 7.201], [7.757, 9.144, 9.183], [4.209, 2.57, 11.658], [0.387, 9.993, 7.732], [6.784, 9.701, 14.205], [0.504, 3.848, 15.521], [1.448, 0.438, 5.487], [9.284, 1.564, 11.612], [6.845, 2.109, 12.119], [7.754, 7.709, 8.421], [10.429, 3.911, 11.017], [8.077, 10.421, 8.187], [7.3, 4.615, 10.621], [2.868, 6.387, 16.044], [0.643, 8.482, 5.55], [5.111, 9.277, 6.111], [0.287, 9.986, 6.109], [4.492, 8.036, 6.994], [2.027, 2.975, 5.449], [0.948, 0.635, 8.733], [1.867, 4.512, 7.41], [0.295, 5.187, 13.148], [8.374, 9.769, 21.268], [6.178, 0.227, 15.317], [4.494, 9.762, 22.755], [2.9, 7.741, 17.032], [6.972, 2.637, 17.773], [3.592, 9.793, 19.139], [6.262, 0.511, 18.21], [10.022, 7.766, 18.688], [5.678, 2.813, 19.275], [4.288, 8.042, 18.573], [0.54, 1.008, 22.365], [9.547, 8.005, 15.015], [7.259, 1.02, 20.985], [6.146, 4.631, 17.515], [0.665, 9.564, 18.258], [5.791, 1.015, 22.379], [4.534, 4.451, 18.626], [3.131, 6.253, 21.274], [8.499, 1.076, 17.016], [1.685, 9.755, 22.793], [3.143, 2.962, 18.92], [4.494, 6.257, 22.756], [2.846, 2.544, 15.105], [1.686, 6.253, 22.793], [8.545, 3.798, 16.846], [6.939, 6.269, 22.807], [1.689, 2.754, 22.792], [3.175, 4.942, 16.839], [4.544, 4.513, 20.791], [0.542, 8.006, 22.37], [4.54, 1.01, 20.793], [0.541, 4.506, 22.369], [9.597, 2.349, 15.833], [3.391, 10.116, 15.29], [4.497, 2.765, 22.748], [0.677, 1.16, 16.135], [4.439, 1.194, 18.653], [7.426, 9.616, 17.325], [0.429, 6.034, 18.233], [1.754, 9.96, 16.53], [0.342, 2.836, 18.064], [9.616, 4.55, 18.584], [9.787, 1.02, 20.782], [2.836, 1.03, 17.387], [9.791, 8.014, 20.786], [4.544, 8.005, 20.796], [9.744, 9.769, 22.74], [5.79, 4.515, 22.381], [8.377, 6.269, 21.274], [5.986, 8.244, 17.648], [7.262, 8.017, 20.989], [6.94, 2.767, 22.801], [6.936, 9.767, 22.798], [5.872, 8.496, 13.647], [2.106, 2.87, 16.881], [3.728, 6.233, 19.188], [2.013, 1.006, 20.977], [9.745, 6.264, 22.747], [5.072, 2.28, 16.814], [8.375, 2.77, 21.27], [3.13, 9.756, 21.276], [8.57, 9.66, 19.084], [4.478, 1.486, 15.028], [8.584, 6.243, 19.182], [9.788, 4.517, 20.785], [2.017, 8.004, 20.984], [7.261, 4.522, 20.99], [2.013, 4.505, 20.979], [8.462, 2.799, 19.206], [9.747, 2.765, 22.742], [5.792, 8.013, 22.383], [3.129, 2.757, 21.271], [7.802, 8.976, 15.275], [6.457, 5.651, 15.23], [3.859, 8.768, 13.826], [8.698, 2.189, 14.098], [3.201, 5.897, 11.377], [0.681, 9.014, 15.163], [9.982, 0.874, 18.668], [9.033, 8.108, 17.042], [3.9, 6.748, 14.811]]}, "structure_after_r2SCAN": {"cell_angstrom": [10.5, 10.5, 28.0], "elements": "Si O O O O Si O Si O O O O O O O O Si O O O O Si Si O Si Si Si Si O O O O O O O O O Si O O O Si Si O O O Si O Si Si Si Si O O Si O O O O O O O Si Si O O Si Si O Si O O Hf O O O Hf O O Hf O Hf Hf Hf O O O Hf Hf Hf O O O O O O O O O O O Hf O Hf Hf O O O Hf Hf O Hf O Hf O O O O O Hf Hf O O O O O Hf O O O O Hf Hf O Hf O O O O O O O Hf Hf O Ba In O Ba O In O O", "tags": "111110011001101000000000011101110111111111001001100110110110101100000001212111111121211212121212122122221121111111212222212221112212211122221222111111111", "positions_angstrom": [[1.682, 9.744, 11.434], [5.781, 4.467, 11.452], [7.409, 10.483, 12.895], [2.751, 8.585, 11.918], [4.122, 0.197, 10.37], [8.188, 0.898, 6.842], [1.486, 5.811, 5.193], [3.735, 0.988, 11.724], [10.101, 6.786, 11.028], [5.612, 6.841, 7.19], [10.018, 4.666, 8.452], [8.032, 3.338, 9.893], [9.05, 6.026, 14.935], [2.063, 1.444, 7.813], [8.747, 9.013, 10.397], [3.98, 1.221, 5.864], [5.26, 0.381, 6.435], [0.76, 6.857, 7.508], [5.217, 0.581, 8.036], [10.128, 4.132, 5.946], [8.543, 2.496, 7.169], [6.962, 6.324, 7.988], [1.515, 7.2, 6.102], [6.756, 0.891, 6.03], [4.861, 9.972, 9.144], [9.846, 5.295, 11.634], [9.483, 2.629, 10.358], [7.934, 1.469, 12.604], [9.312, 0.175, 5.868], [2.176, 0.67, 12.072], [8.208, 5.199, 11.694], [1.064, 6.397, 15.211], [3.102, 7.544, 6.316], [0.256, 9.248, 11.946], [5.179, 3.264, 13.875], [4.557, 0.546, 13.034], [6.25, 9.394, 9.752], [-0.023, 5.336, 14.655], [1.554, 10.162, 9.869], [10.386, 1.759, 9.303], [6.645, 5.568, 9.397], [5.402, 3.104, 12.298], [1.259, 4.335, 5.906], [4.125, 8.691, 8.451], [1.675, 5.668, 9.716], [7.865, 5.227, 7.123], [2.407, 1.551, 6.183], [8.796, 7.966, 12.955], [9.544, 8.246, 11.57], [0.943, 5.465, 8.329], [9.067, 4.085, 7.201], [7.735, 9.152, 9.159], [4.027, 2.591, 11.553], [0.387, 9.993, 7.732], [6.526, 9.814, 14.083], [0.201, 3.93, 15.399], [1.448, 0.438, 5.487], [9.116, 1.544, 11.508], [6.665, 2.196, 11.925], [7.754, 7.709, 8.421], [10.327, 3.881, 10.976], [8.077, 10.421, 8.187], [7.19, 4.591, 10.571], [2.542, 6.468, 15.909], [0.643, 8.482, 5.55], [5.111, 9.277, 6.111], [0.287, 9.986, 6.109], [4.492, 8.036, 6.994], [2.027, 2.975, 5.449], [0.948, 0.635, 8.733], [1.867, 4.512, 7.41], [0.176, 5.242, 13.041], [7.968, 9.888, 21.082], [5.889, 0.259, 15.266], [4.088, 9.882, 22.568], [2.604, 7.841, 16.851], [6.612, 2.76, 17.614], [3.216, 9.886, 18.938], [5.895, 0.59, 18.052], [9.64, 7.866, 18.517], [5.307, 2.914, 19.116], [3.968, 8.153, 18.401], [0.134, 1.127, 22.179], [9.304, 8.074, 14.894], [6.853, 1.14, 20.799], [5.786, 4.738, 17.375], [0.302, 9.643, 18.071], [5.385, 1.134, 22.193], [4.16, 4.558, 18.466], [2.726, 6.373, 21.088], [8.147, 1.208, 16.873], [1.279, 9.875, 22.607], [2.778, 3.068, 18.747], [4.088, 6.376, 22.57], [2.558, 2.64, 14.943], [1.28, 6.372, 22.607], [8.184, 3.929, 16.661], [6.533, 6.388, 22.621], [1.283, 2.873, 22.606], [2.816, 5.028, 16.699], [4.138, 4.632, 20.605], [0.136, 8.125, 22.184], [4.134, 1.13, 20.607], [0.135, 4.625, 22.182], [9.264, 2.446, 15.699], [3.099, 10.215, 15.152], [4.091, 2.884, 22.562], [0.338, 1.243, 15.964], [4.093, 1.287, 18.488], [7.062, 9.735, 17.104], [0.068, 6.15, 18.086], [1.441, 10.072, 16.382], [-0.035, 2.924, 17.878], [9.24, 4.672, 18.409], [9.381, 1.139, 20.595], [2.495, 1.144, 17.218], [9.385, 8.133, 20.6], [4.138, 8.124, 20.61], [9.338, 9.888, 22.553], [5.384, 4.635, 22.195], [7.971, 6.388, 21.088], [5.641, 8.328, 17.41], [6.856, 8.136, 20.802], [6.534, 2.886, 22.615], [6.53, 9.886, 22.612], [5.665, 8.507, 13.676], [1.767, 2.972, 16.707], [3.371, 6.357, 19.002], [1.607, 1.125, 20.791], [9.339, 6.383, 22.561], [4.736, 2.381, 16.664], [7.969, 2.889, 21.084], [2.724, 9.876, 21.09], [8.203, 9.767, 18.885], [4.19, 1.585, 14.895], [8.193, 6.346, 18.995], [9.382, 4.636, 20.599], [1.611, 8.123, 20.798], [6.856, 4.642, 20.804], [1.607, 4.624, 20.793], [8.079, 2.954, 19.036], [9.341, 2.884, 22.555], [5.387, 8.132, 22.197], [2.724, 2.876, 21.084], [7.701, 9.257, 15.092], [6.271, 5.817, 15.172], [3.644, 8.772, 13.827], [8.418, 2.221, 13.95], [3.069, 5.868, 11.515], [0.425, 9.084, 15.02], [9.636, 0.958, 18.494], [8.632, 8.101, 16.871], [3.581, 6.754, 14.668]]}, "run_times": ["melt and quench of 2 cells with the learned potential PET-MAD, 64 runs (153 atoms): 2,117 to 4,718 s each on 4 vCPUs (AMD EPYC, Intel Xeon).", "r²SCAN relaxation, 128 runs (153 atoms): 93 to 873 s each on 16 vCPUs (AMD EPYC, Intel Xeon).", "HSE06 single point, 4 runs (153 atoms): 339 to 853 s each on 16 vCPUs (AMD EPYC, Intel Xeon)."]}